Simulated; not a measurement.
{"formula": "Sc4PTe2Se", "space_group": "P2/m", "property": "orbital make-up of the electronic states", "method": {"name": "r²SCAN, with Löwdin's projections of the states", "program": "our DFT code", "known_error": "In our tests on 61 crystals, our DFT code and VASP agreed within 0.05 eV on a centre and 1 point on a share nine times in ten, but another choice of orbitals often changes a share by 10 to 60% of itself, and typically moves a centre by 0.1 eV, or by 0.3 for an early metal's d and 0.7 for a metal's p."}, "notes": ["Our DFT code projects the states on free atoms' orbitals, made orthogonal by Löwdin's method, and our own script averages over energy, so counts and shares are approximate.", "A shell's centre is the mean energy of the middle 80% of its filled states, over all its element's atoms, and its marks are the means around their 10% and 90% points. Its count includes its share of the bonds, so a formally empty shell has one too.", "Energies are from the Fermi level, and states are counted down to −17 eV. A shell may have gaps between its marks, so its centre is a mean and needn't be a level. Weight in a distant band can pull a mark far out, and the centre too.", "Densities of states are of both spins, and are converged to about 5%, except beside narrow peaks and in dips. Those at the Fermi level are averaged over about 0.1 eV, so beside a steep edge they take in its tail.", "The rest of the states lies in shells that aren't named, such as most elements' outer s, or in no orbital, as between the atoms. Most metals' empty p shells aren't projected on, so their neighbours' counts and shares take in part of that weight.", "The d shell of Sc is wide enough to take in part of the neighbours' states, so its weight in the filled states and at the Fermi level can be too high.", "These states are calculated without spin–orbit coupling, which would split Se 4p and Te 5p."], "values": {"filled_shells": {"Sc 3d": {"electrons_per_atom": 1.9, "centre_eV": -2.91, "lower_mark_eV": null, "upper_mark_eV": -0.3}, "P 3p": {"electrons_per_atom": 4.1, "centre_eV": -3.74, "lower_mark_eV": -5.4, "upper_mark_eV": -2.9}, "Te 5s": {"electrons_per_atom": 1.7, "centre_eV": -12.37, "lower_mark_eV": -13.0, "upper_mark_eV": -11.3}, "Te 5p": {"electrons_per_atom": 4.7, "centre_eV": -3.96, "lower_mark_eV": -5.7, "upper_mark_eV": -2.4}, "Se 4p": {"electrons_per_atom": 4.7, "centre_eV": -5.17, "lower_mark_eV": -6.2, "upper_mark_eV": -3.7}}, "states_at_the_fermi_level_per_eV_per_atom": 0.49, "mean_states_per_eV_per_atom_in_ranges_from_the_fermi_level": {"−1.5 to 0 eV": 0.25, "−0.3 to 0 eV": 0.43, "0 to 0.3 eV": 0.49, "0 to 1.5 eV": 0.98}, "shares_at_the_fermi_level_percent": {"Sc 3d": 87, "Te 5p": 4, "Se 4p": 1, "P 3p": 1, "the rest": 7}, "states_at_the_fermi_level_per_eV_per_atom_of_its_element": {"Sc 3d": 0.85, "P 3p": 0.035, "Te 5s": 0.004, "Te 5p": 0.08, "Se 4p": 0.038}}, "structure": {"cell": {"a": 6.855, "b": 3.936, "c": 7.021, "beta": 108.84}, "sites": [["Sc", "2m", 0.2464, 0, 0.7897], ["Sc", "2n", 0.2211, 0.5, 0.206], ["P", "1a", 0, 0, 0], ["Te", "1f", 0, 0.5, 0.5], ["Te", "1g", 0.5, 0, 0.5], ["Se", "1e", 0.5, 0.5, 0]], "relaxed_in": "r²SCAN", "starting_structure": "a calculated one from the Alexandria database"}, "ground_state": {"method": "r²SCAN", "program": "our DFT code", "energy_above_hull_meV_per_atom": 26, "magnetic_order": "none"}, "notes_on_the_results": {"notes": ["Part of Sc 3d lies far down, among the s bands, which pull its lower mark down to −7.8 eV, so that isn't given as a value.", "Within 1.5 eV of the Fermi level the density of states, per eV and atom and averaged over about 0.1 eV, is highest (2.17) at the upper end of that range. Within 1.5 eV of the Fermi level it is lowest (0.035) at −1.40 eV."]}, "run_times": {"this_property": ["Our DFT code, r²SCAN single point with density of states (8 atoms, 324 k-points, 1,700-point k-mesh for the density of states): 32 s on 16 vCPUs (AMD EPYC)."]}}